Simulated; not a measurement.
{"series": "CNH2* → CNH* + H*, on the clean faces of conductors", "what_changes": "the face", "about": "These values are gathered from the members' own records, and the series may have further members that aren't given here. A pair of members is compared in the methods that have both. The methods disagree on it if two put it in opposite orders, each by more than any stated margin, and it's otherwise too close to tell if one is within that margin. Signs are counted likewise. A percentage is null where the mean size is within the margin. Agreement between methods doesn't show that they're right.", "quantities": [{"quantity": "the reaction's energy, in eV", "methods_and_checks": ["Plane-wave PAW DFT. rev-vdW-DF2 made the structures and vibrations, from starts that learned potentials proposed, and r²SCAN+rVV10, optB88-vdW and RPBE are single points on those structures. optB88-vdW is close kin to rev-vdW-DF2, so their agreement shows little, and RPBE has no dispersion, so it binds large fragments too weakly. A star marks what is adsorbed. Each fragment is alone in its cell on a clean face, where a film that grows is crowded and rough. Energies are electronic, with no zero-point energy unless they say so. Against 9 binding energies of H, O and small molecules on Ru, Rh and Ir, derived from measurements, the mean absolute error was 0.33 eV (29% of the mean size) in rev-vdW-DF2, 0.49 (43%) in r²SCAN+rVV10, 0.33 (29%) in optB88-vdW and 0.29 (25%) in RPBE. In rev-vdW-DF2, all of them were too strong. RPBE's error is mostly that of NH₃ and two alkanes, which it binds too weakly or not at all. In rev-vdW-DF2, 7 differences between them of over 0.2 eV (0.61 on average) were 25% off, and 100% had the right sign. So rev-vdW-DF2 missed our pass mark (0.2 eV and 25%, with differences under 50% off and 85% right in sign). Trends between faces are barely tested. No measured case had a halogen, a precursor or a large ligand, or was on Mo or a compound."], "members": [{"member": "Al₃Sc(111)", "rev-vdW-DF2": -0.08, "r²SCAN+rVV10": -0.22, "optB88-vdW": -0.15, "RPBE": 0.19}, {"member": "Al₃Ta(110)", "rev-vdW-DF2": 0.33, "r²SCAN+rVV10": 0.46, "optB88-vdW": 0.3, "RPBE": 0.38}, {"member": "Al₃Ti(110)", "rev-vdW-DF2": 0.14, "r²SCAN+rVV10": 0.16, "optB88-vdW": 0.12, "RPBE": 0.19}, {"member": "C49-TiSi₂(021)", "rev-vdW-DF2": -0.19, "r²SCAN+rVV10": -0.14, "optB88-vdW": -0.19, "RPBE": 0.02}, {"member": "C54-TiSi₂(111)", "note": "CNH* moves an atom of the slab by 0.96 Å, so it doesn't simply lie on the face as that was cut.", "rev-vdW-DF2": 0.06, "r²SCAN+rVV10": 0.1, "optB88-vdW": 0.0, "RPBE": 0.29}, {"member": "C54-TiSi₂(131)", "rev-vdW-DF2": 0.18, "r²SCAN+rVV10": 0.28, "optB88-vdW": 0.13, "RPBE": 0.33}, {"member": "Co(0001)", "rev-vdW-DF2": 0.19, "r²SCAN+rVV10": 0.07, "optB88-vdW": 0.18, "RPBE": 0.19}, {"member": "CoAl(110)", "rev-vdW-DF2": 0.01, "r²SCAN+rVV10": -0.11, "optB88-vdW": 0.04, "RPBE": 0.15}, {"member": "CoSi(100)", "rev-vdW-DF2": -0.14, "r²SCAN+rVV10": -0.18, "optB88-vdW": -0.17, "RPBE": -0.2}, {"member": "CoSi₂(110)", "rev-vdW-DF2": 0.24, "r²SCAN+rVV10": 0.21, "optB88-vdW": 0.19, "RPBE": 0.16}, {"member": "CoSi₂(111)", "rev-vdW-DF2": 0.16, "r²SCAN+rVV10": 0.08, "optB88-vdW": 0.17, "RPBE": 0.11}, {"member": "CsCl-type RuSi(110)", "rev-vdW-DF2": 0.25, "r²SCAN+rVV10": 0.32, "optB88-vdW": 0.18, "RPBE": -0.07}, {"member": "Cu(111)", "rev-vdW-DF2": 0.1, "r²SCAN+rVV10": 0.02, "optB88-vdW": 0.09, "RPBE": 0.1}, {"member": "D0₂₃-ZrAl₃(110)", "rev-vdW-DF2": -0.01, "r²SCAN+rVV10": 0.07, "optB88-vdW": -0.01, "RPBE": 0.42}, {"member": "HfN(100)", "rev-vdW-DF2": -0.85, "r²SCAN+rVV10": -1.12, "optB88-vdW": -1.08, "RPBE": -1.11}, {"member": "HfSi(210)", "rev-vdW-DF2": 0.16, "r²SCAN+rVV10": 0.25, "optB88-vdW": 0.17, "RPBE": 0.37}, {"member": "Ir(111)", "rev-vdW-DF2": 0.5, "r²SCAN+rVV10": 0.44, "optB88-vdW": 0.4, "RPBE": 0.36}, {"member": "IrAl(110)", "rev-vdW-DF2": -0.11, "r²SCAN+rVV10": -0.16, "optB88-vdW": -0.18, "RPBE": -0.17}, {"member": "IrSi(011)", "rev-vdW-DF2": -0.13, "r²SCAN+rVV10": -0.25, "optB88-vdW": -0.06, "RPBE": 0.03}, {"member": "MnP-type RhSi(011)", "rev-vdW-DF2": -0.05, "r²SCAN+rVV10": 0.01, "optB88-vdW": -0.11, "RPBE": 0.01}, {"member": "Mo(110)", "rev-vdW-DF2": -0.66, "r²SCAN+rVV10": -0.77, "optB88-vdW": -0.62, "RPBE": -0.49}, {"member": "Mo(111)", "rev-vdW-DF2": -0.4, "r²SCAN+rVV10": -0.5, "optB88-vdW": -0.41, "RPBE": -0.31}, {"member": "Mo(321)", "rev-vdW-DF2": -0.71, "r²SCAN+rVV10": -0.82, "optB88-vdW": -0.74, "RPBE": -0.71}, {"member": "Mo₃Si(110)", "rev-vdW-DF2": 0.5, "r²SCAN+rVV10": 0.53, "optB88-vdW": 0.47, "RPBE": 0.34}, {"member": "Mo₅Si₃(110)", "rev-vdW-DF2": 0.39, "r²SCAN+rVV10": 0.38, "optB88-vdW": 0.38, "RPBE": 0.54}, {"member": "NbSi₂(10-12)", "note": "CNH2* moves an atom of the slab by 0.78 Å, so it doesn't simply lie on the face as that was cut.", "rev-vdW-DF2": -0.47, "r²SCAN+rVV10": -0.54, "optB88-vdW": -0.46, "RPBE": -0.39}, {"member": "Ni(111)", "rev-vdW-DF2": 0.13, "r²SCAN+rVV10": 0.1, "optB88-vdW": 0.12, "RPBE": 0.16}, {"member": "NiAl(100)", "rev-vdW-DF2": -0.98, "r²SCAN+rVV10": -0.98, "optB88-vdW": -1.09, "RPBE": -0.88}, {"member": "NiAl(110)", "rev-vdW-DF2": -0.15, "r²SCAN+rVV10": -0.32, "optB88-vdW": -0.15, "RPBE": 0.19}, {"member": "NiSi(010)", "rev-vdW-DF2": 0.15, "r²SCAN+rVV10": 0.07, "optB88-vdW": 0.1, "RPBE": 0.16}, {"member": "NiSi(111)", "rev-vdW-DF2": -0.24, "r²SCAN+rVV10": -0.28, "optB88-vdW": -0.3, "RPBE": -0.26}, {"member": "NiSi₂(111)", "rev-vdW-DF2": -0.16, "r²SCAN+rVV10": -0.29, "optB88-vdW": -0.18, "RPBE": -0.03}, {"member": "Ni₂Al₃(10-11)", "rev-vdW-DF2": 0.0, "r²SCAN+rVV10": 0.0, "optB88-vdW": -0.1, "RPBE": 0.09}, {"member": "Pt(111)", "rev-vdW-DF2": 0.63, "r²SCAN+rVV10": 0.6, "optB88-vdW": 0.65, "RPBE": 0.65}, {"member": "PtSi(011)", "note": "CNH2* moves an atom of the slab by 0.92 Å, so it doesn't simply lie on the face as that was cut.", "rev-vdW-DF2": 0.05, "r²SCAN+rVV10": -0.01, "optB88-vdW": 0.03, "RPBE": -0.08}, {"member": "Rh(111)", "rev-vdW-DF2": 0.38, "r²SCAN+rVV10": 0.35, "optB88-vdW": 0.38, "RPBE": 0.4}, {"member": "RhAl(110)", "rev-vdW-DF2": -0.09, "r²SCAN+rVV10": -0.16, "optB88-vdW": -0.13, "RPBE": -0.14}, {"member": "Ru(0001)", "rev-vdW-DF2": 0.2, "r²SCAN+rVV10": 0.16, "optB88-vdW": 0.2, "RPBE": 0.2}, {"member": "Ru(10-11)", "rev-vdW-DF2": -0.2, "r²SCAN+rVV10": -0.29, "optB88-vdW": -0.16, "RPBE": -0.07}, {"member": "Ru(10-15)", "rev-vdW-DF2": -0.69, "r²SCAN+rVV10": -0.77, "optB88-vdW": -0.69, "RPBE": -0.65}, {"member": "RuAl(100)", "rev-vdW-DF2": -0.4, "r²SCAN+rVV10": -0.19, "optB88-vdW": -0.5, "RPBE": -0.4}, {"member": "RuAl(110)", "rev-vdW-DF2": 0.07, "r²SCAN+rVV10": -0.02, "optB88-vdW": 0.09, "RPBE": 0.17}, {"member": "ScSi(010)", "rev-vdW-DF2": -0.68, "r²SCAN+rVV10": -0.73, "optB88-vdW": -0.78, "RPBE": -0.69}, {"member": "TaSi₂(10-12)", "note": "CNH2* moves an atom of the slab by 0.85 Å, so it doesn't simply lie on the face as that was cut.", "rev-vdW-DF2": -0.23, "r²SCAN+rVV10": -0.3, "optB88-vdW": -0.22, "RPBE": -0.15}, {"member": "TiN(100)", "rev-vdW-DF2": 0.28, "r²SCAN+rVV10": 0.06, "optB88-vdW": 0.18, "RPBE": 0.28}, {"member": "TiSi(210)", "rev-vdW-DF2": 0.25, "r²SCAN+rVV10": 0.37, "optB88-vdW": 0.27, "RPBE": 0.45}, {"member": "Ti₅Si₃(0001)", "note": "CNH2* has no spin in r²SCAN+rVV10, which would make the slab a stronger magnet. Its energy includes rev-vdW-DF2's change with spin less the clean slab's, of -0.01 eV. CNH2* had the program's warning on its electronic state: unconfirmed state. CNH* has no spin in r²SCAN+rVV10, which would make the slab a stronger magnet. Its energy includes rev-vdW-DF2's change with spin less the clean slab's, of -0.02 eV. CNH* had the program's warning on its electronic state: unconfirmed state. CNH* has an atom of C sunk below the slab's outer ones, and lies 0.29 eV in rev-vdW-DF2 under its lowest pose without that. Sites under a face weren't sought, so another face's or fragment's may have been missed. H* has no spin in r²SCAN+rVV10, which would make the slab a stronger magnet. Its energy includes rev-vdW-DF2's change with spin less the clean slab's, of -0.03 eV. H* had the program's warning on its electronic state: changed order, unconfirmed state.", "rev-vdW-DF2": -1.72, "r²SCAN+rVV10": -1.76, "optB88-vdW": -1.63, "RPBE": -1.08}, {"member": "W(110)", "rev-vdW-DF2": -0.57, "r²SCAN+rVV10": -0.79, "optB88-vdW": -0.51, "RPBE": -0.45}, {"member": "ZrSi₂(021)", "rev-vdW-DF2": -0.27, "r²SCAN+rVV10": -0.4, "optB88-vdW": -0.29, "RPBE": -0.15}, {"member": "hexagonal MoSi₂(10-11)", "rev-vdW-DF2": -0.31, "r²SCAN+rVV10": -0.45, "optB88-vdW": -0.29, "RPBE": 0.04}, {"member": "tetragonal MoSi₂(110)", "rev-vdW-DF2": 0.59, "r²SCAN+rVV10": 0.74, "optB88-vdW": 0.54, "RPBE": 0.54}, {"member": "tetragonal MoSi₂(112)", "rev-vdW-DF2": -0.15, "r²SCAN+rVV10": -0.21, "optB88-vdW": -0.17, "RPBE": 0.02}, {"member": "tetragonal WSi₂(112)", "note": "CNH* moves distant atoms of the slab by up to 0.55 Å, so its energy may include a change of the face itself.", "rev-vdW-DF2": -0.25, "r²SCAN+rVV10": -0.36, "optB88-vdW": -0.26, "RPBE": -0.09}, {"member": "β-Mo₂N(001)", "note": "CNH* had the program's warning on its electronic state: density in vacuum.", "rev-vdW-DF2": 0.0, "r²SCAN+rVV10": 0.02, "optB88-vdW": 0.04, "RPBE": 0.13}, {"member": "γ-TiAl(110)", "rev-vdW-DF2": -0.36, "r²SCAN+rVV10": -0.33, "optB88-vdW": -0.38, "RPBE": -0.16}, {"member": "δ-Ni₂Si(100)", "rev-vdW-DF2": -0.19, "r²SCAN+rVV10": -0.17, "optB88-vdW": -0.23, "RPBE": -0.29}, {"member": "ε-TaN(10-11)", "rev-vdW-DF2": -0.82, "r²SCAN+rVV10": -0.9, "optB88-vdW": -0.8, "RPBE": -0.52}, {"member": "η₂-CuAl(001)", "rev-vdW-DF2": 0.03, "r²SCAN+rVV10": 0.12, "optB88-vdW": -0.03, "RPBE": 0.07}, {"member": "θ-CuAl₂(001)", "rev-vdW-DF2": 0.07, "r²SCAN+rVV10": 0.27, "optB88-vdW": 0.0, "RPBE": 0.19}, {"member": "θ-CuAl₂(101)", "rev-vdW-DF2": -0.12, "r²SCAN+rVV10": -0.17, "optB88-vdW": -0.13, "RPBE": -0.13}], "agreement": {"margin": 0.05, "all methods but RPBE": {"on_each_member's_sign": {"agree": 49, "disagree": 0, "too_close_to_tell": 11}, "on_each_pair's_order": {"agree": 1457, "disagree": 56, "too_close_to_tell": 257}}, "all methods": {"on_each_member's_sign": {"agree": 41, "disagree": 5, "too_close_to_tell": 14}, "on_each_pair's_order": {"agree": 1311, "disagree": 180, "too_close_to_tell": 279}}, "r²SCAN+rVV10 against rev-vdW-DF2": {"on_each_member's_sign": {"agree": 51, "disagree": 0, "too_close_to_tell": 9}, "on_each_pair's_order": {"agree": 1505, "disagree": 34, "too_close_to_tell": 231}, "mean_difference": -0.0352, "mean_absolute_difference_as_percent_of_the_mean_size": 27.9, "mean_absolute_difference_in_changes_between_members_as_percent_of_their_mean_size": 24.3}, "optB88-vdW against rev-vdW-DF2": {"on_each_member's_sign": {"agree": 51, "disagree": 0, "too_close_to_tell": 9}, "on_each_pair's_order": {"agree": 1558, "disagree": 0, "too_close_to_tell": 212}, "mean_difference": -0.024, "mean_absolute_difference_as_percent_of_the_mean_size": 13.4, "mean_absolute_difference_in_changes_between_members_as_percent_of_their_mean_size": 12.4}, "RPBE against rev-vdW-DF2": {"on_each_member's_sign": {"agree": 45, "disagree": 3, "too_close_to_tell": 12}, "on_each_pair's_order": {"agree": 1397, "disagree": 105, "too_close_to_tell": 268}, "mean_difference": 0.0765, "mean_absolute_difference_as_percent_of_the_mean_size": 41.2, "mean_absolute_difference_in_changes_between_members_as_percent_of_their_mean_size": 37.7}}}, {"quantity": "the barrier, as the rise from the reactants to the highest of them, the top and the products, in eV", "methods_and_checks": ["Plane-wave PAW DFT. rev-vdW-DF2 made the structures and vibrations, from starts that learned potentials proposed, and r²SCAN+rVV10, optB88-vdW and RPBE are single points on those structures. optB88-vdW is close kin to rev-vdW-DF2, so their agreement shows little, and RPBE has no dispersion, so it binds large fragments too weakly. A star marks what is adsorbed. Each fragment is alone in its cell on a clean face, where a film that grows is crowded and rough. Energies are electronic, with no zero-point energy unless they say so. Against 15 barriers of small molecules on Ru, Rh, Ir and NiAl, derived from measurements (three are those of functionals that match molecular beams, one of them RPBE), the mean absolute error was 0.41 eV (46% of the mean size) in rev-vdW-DF2, 0.50 (55%) in r²SCAN+rVV10, 0.35 (39%) in optB88-vdW and 0.16 (18%) in RPBE. On average rev-vdW-DF2 put the 7 from the gas 0.56 eV (77%) too low, the 5 splittings on the surface 0.29 eV (31%) too low and the 3 recombinations 0.28 eV (22%) too high. In rev-vdW-DF2, 29 differences between them of over 0.2 eV (0.87 on average) were 58% off, and 86% had the right sign. So rev-vdW-DF2 missed our pass mark (0.2 eV and 25%, with differences under 50% off and 85% right in sign). RPBE met it. Trends between faces are barely tested. No measured case had a halogen, a precursor or a large ligand, or was on Mo or a silicide."], "members": [{"member": "Al₃Sc(111)", "rev-vdW-DF2": 1.14, "r²SCAN+rVV10": 1.22, "optB88-vdW": 1.16, "RPBE": 1.15}, {"member": "Al₃Ta(110)", "note": "The minimum just after the top lies 0.25 eV below the products apart, so the way back from there is that much higher.", "rev-vdW-DF2": 1.19, "r²SCAN+rVV10": 1.31, "optB88-vdW": 1.23, "RPBE": 1.25}, {"member": "Al₃Ti(110)", "rev-vdW-DF2": 1.2, "r²SCAN+rVV10": 1.3, "optB88-vdW": 1.23, "RPBE": 1.18}, {"member": "C49-TiSi₂(021)", "rev-vdW-DF2": 1.04, "r²SCAN+rVV10": 1.18, "optB88-vdW": 1.04, "RPBE": 1.12}, {"member": "C54-TiSi₂(111)", "note": "CNH* moves an atom of the slab by 0.96 Å, so it doesn't simply lie on the face as that was cut.", "rev-vdW-DF2": 1.0, "r²SCAN+rVV10": 1.06, "optB88-vdW": 0.98, "RPBE": 1.04}, {"member": "C54-TiSi₂(131)", "rev-vdW-DF2": 1.25, "r²SCAN+rVV10": 1.34, "optB88-vdW": 1.29, "RPBE": 1.32}, {"member": "Co(0001)", "rev-vdW-DF2": 1.2, "r²SCAN+rVV10": 1.2, "optB88-vdW": 1.25, "RPBE": 1.35}, {"member": "CoAl(110)", "rev-vdW-DF2": 1.42, "r²SCAN+rVV10": 1.4, "optB88-vdW": 1.47, "RPBE": 1.55}, {"member": "CoSi(100)", "rev-vdW-DF2": 0.78, "r²SCAN+rVV10": 0.85, "optB88-vdW": 0.82, "RPBE": 0.87}, {"member": "CoSi₂(110)", "rev-vdW-DF2": 1.05, "r²SCAN+rVV10": 1.03, "optB88-vdW": 1.13, "RPBE": 1.23}, {"member": "CoSi₂(111)", "rev-vdW-DF2": 1.16, "r²SCAN+rVV10": 1.25, "optB88-vdW": 1.16, "RPBE": 1.23}, {"member": "CsCl-type RuSi(110)", "rev-vdW-DF2": 1.32, "r²SCAN+rVV10": 1.39, "optB88-vdW": 1.34, "RPBE": 1.3}, {"member": "Cu(111)", "rev-vdW-DF2": 1.5, "r²SCAN+rVV10": 1.49, "optB88-vdW": 1.53, "RPBE": 1.63}, {"member": "D0₂₃-ZrAl₃(110)", "rev-vdW-DF2": 1.1, "r²SCAN+rVV10": 1.23, "optB88-vdW": 1.13, "RPBE": 1.4}, {"member": "HfN(100)", "rev-vdW-DF2": 0.76, "r²SCAN+rVV10": 0.7, "optB88-vdW": 0.65, "RPBE": 0.67}, {"member": "HfSi(210)", "rev-vdW-DF2": 1.16, "r²SCAN+rVV10": 1.26, "optB88-vdW": 1.2, "RPBE": 1.19}, {"member": "Ir(111)", "rev-vdW-DF2": 1.38, "r²SCAN+rVV10": 1.39, "optB88-vdW": 1.45, "RPBE": 1.55}, {"member": "IrAl(110)", "rev-vdW-DF2": 1.29, "r²SCAN+rVV10": 1.34, "optB88-vdW": 1.27, "RPBE": 1.34}, {"member": "IrSi(011)", "rev-vdW-DF2": 1.11, "r²SCAN+rVV10": 1.02, "optB88-vdW": 1.24, "RPBE": 1.32}, {"member": "MnP-type RhSi(011)", "rev-vdW-DF2": 1.04, "r²SCAN+rVV10": 1.12, "optB88-vdW": 1.07, "RPBE": 1.16}, {"member": "Mo(110)", "rev-vdW-DF2": 1.12, "r²SCAN+rVV10": 1.11, "optB88-vdW": 1.17, "RPBE": 1.2}, {"member": "Mo(111)", "rev-vdW-DF2": 0.9, "r²SCAN+rVV10": 0.97, "optB88-vdW": 0.93, "RPBE": 0.97}, {"member": "Mo(321)", "rev-vdW-DF2": 0.97, "r²SCAN+rVV10": 1.01, "optB88-vdW": 0.99, "RPBE": 0.99}, {"member": "Mo₃Si(110)", "rev-vdW-DF2": 1.12, "r²SCAN+rVV10": 1.19, "optB88-vdW": 1.14, "RPBE": 1.13}, {"member": "Mo₅Si₃(110)", "rev-vdW-DF2": 1.5, "r²SCAN+rVV10": 1.59, "optB88-vdW": 1.55, "RPBE": 1.74}, {"member": "NbSi₂(10-12)", "note": "CNH2* moves an atom of the slab by 0.78 Å, so it doesn't simply lie on the face as that was cut. The top moves an atom of the slab by 0.93 Å, so it doesn't simply lie on the face as that was cut.", "rev-vdW-DF2": 1.02, "r²SCAN+rVV10": 1.08, "optB88-vdW": 1.02, "RPBE": 1.02}, {"member": "Ni(111)", "rev-vdW-DF2": 1.35, "r²SCAN+rVV10": 1.32, "optB88-vdW": 1.4, "RPBE": 1.5}, {"member": "NiAl(100)", "rev-vdW-DF2": 0.94, "r²SCAN+rVV10": 1.14, "optB88-vdW": 0.89, "RPBE": 1.01}, {"member": "NiAl(110)", "rev-vdW-DF2": 1.28, "r²SCAN+rVV10": 1.25, "optB88-vdW": 1.28, "RPBE": 1.63}, {"member": "NiSi(010)", "rev-vdW-DF2": 1.11, "r²SCAN+rVV10": 1.18, "optB88-vdW": 1.11, "RPBE": 1.13}, {"member": "NiSi(111)", "rev-vdW-DF2": 0.8, "r²SCAN+rVV10": 0.87, "optB88-vdW": 0.8, "RPBE": 0.84}, {"member": "NiSi₂(111)", "rev-vdW-DF2": 0.83, "r²SCAN+rVV10": 0.74, "optB88-vdW": 0.89, "RPBE": 0.93}, {"member": "Ni₂Al₃(10-11)", "rev-vdW-DF2": 1.68, "r²SCAN+rVV10": 1.85, "optB88-vdW": 1.68, "RPBE": 1.73}, {"member": "Pt(111)", "rev-vdW-DF2": 1.43, "r²SCAN+rVV10": 1.39, "optB88-vdW": 1.5, "RPBE": 1.64}, {"member": "PtSi(011)", "note": "CNH2* moves an atom of the slab by 0.92 Å, so it doesn't simply lie on the face as that was cut.", "rev-vdW-DF2": 0.96, "r²SCAN+rVV10": 1.01, "optB88-vdW": 0.99, "RPBE": 0.89}, {"member": "Rh(111)", "rev-vdW-DF2": 1.37, "r²SCAN+rVV10": 1.39, "optB88-vdW": 1.42, "RPBE": 1.53}, {"member": "RhAl(110)", "rev-vdW-DF2": 1.36, "r²SCAN+rVV10": 1.42, "optB88-vdW": 1.35, "RPBE": 1.4}, {"member": "Ru(0001)", "rev-vdW-DF2": 1.2, "r²SCAN+rVV10": 1.25, "optB88-vdW": 1.23, "RPBE": 1.2}, {"member": "Ru(10-11)", "rev-vdW-DF2": 1.21, "r²SCAN+rVV10": 1.27, "optB88-vdW": 1.25, "RPBE": 1.27}, {"member": "Ru(10-15)", "rev-vdW-DF2": 0.82, "r²SCAN+rVV10": 0.83, "optB88-vdW": 0.83, "RPBE": 0.89}, {"member": "RuAl(100)", "rev-vdW-DF2": 0.86, "r²SCAN+rVV10": 1.02, "optB88-vdW": 0.86, "RPBE": 0.95}, {"member": "RuAl(110)", "rev-vdW-DF2": 1.33, "r²SCAN+rVV10": 1.34, "optB88-vdW": 1.37, "RPBE": 1.41}, {"member": "ScSi(010)", "rev-vdW-DF2": 0.89, "r²SCAN+rVV10": 0.96, "optB88-vdW": 0.9, "RPBE": 0.87}, {"member": "TaSi₂(10-12)", "note": "CNH2* moves an atom of the slab by 0.85 Å, so it doesn't simply lie on the face as that was cut. The top moves an atom of the slab by 0.89 Å, so it doesn't simply lie on the face as that was cut.", "rev-vdW-DF2": 1.01, "r²SCAN+rVV10": 1.07, "optB88-vdW": 1.01, "RPBE": 1.02}, {"member": "TiN(100)", "rev-vdW-DF2": 0.86, "r²SCAN+rVV10": 0.86, "optB88-vdW": 0.92, "RPBE": 1.02}, {"member": "TiSi(210)", "rev-vdW-DF2": 1.11, "r²SCAN+rVV10": 1.22, "optB88-vdW": 1.16, "RPBE": 1.15}, {"member": "Ti₅Si₃(0001)", "note": "CNH2* has no spin in r²SCAN+rVV10, which would make the slab a stronger magnet. Its energy includes rev-vdW-DF2's change with spin less the clean slab's, of -0.01 eV. CNH2* had the program's warning on its electronic state: unconfirmed state. CNH* has no spin in r²SCAN+rVV10, which would make the slab a stronger magnet. Its energy includes rev-vdW-DF2's change with spin less the clean slab's, of -0.02 eV. CNH* had the program's warning on its electronic state: unconfirmed state. CNH* has an atom of C sunk below the slab's outer ones, and lies 0.29 eV in rev-vdW-DF2 under its lowest pose without that. Sites under a face weren't sought, so another face's or fragment's may have been missed. H* has no spin in r²SCAN+rVV10, which would make the slab a stronger magnet. Its energy includes rev-vdW-DF2's change with spin less the clean slab's, of -0.03 eV. H* had the program's warning on its electronic state: changed order, unconfirmed state. The top has no spin in r²SCAN+rVV10, which would make the slab a stronger magnet. Its energy includes rev-vdW-DF2's change with spin less the clean slab's, of -0.03 eV. The top had the program's warning on its electronic state: unconfirmed state. ", "rev-vdW-DF2": 0.84, "r²SCAN+rVV10": 0.9, "optB88-vdW": 0.88, "RPBE": 0.89}, {"member": "W(110)", "rev-vdW-DF2": 1.18, "r²SCAN+rVV10": 1.19, "optB88-vdW": 1.22, "RPBE": 1.16}, {"member": "ZrSi₂(021)", "rev-vdW-DF2": 0.83, "r²SCAN+rVV10": 0.85, "optB88-vdW": 0.83, "RPBE": 0.81}, {"member": "hexagonal MoSi₂(10-11)", "rev-vdW-DF2": 1.12, "r²SCAN+rVV10": 1.13, "optB88-vdW": 1.15, "RPBE": 1.24}, {"member": "tetragonal MoSi₂(110)", "rev-vdW-DF2": 1.31, "r²SCAN+rVV10": 1.46, "optB88-vdW": 1.33, "RPBE": 1.23}, {"member": "tetragonal MoSi₂(112)", "rev-vdW-DF2": 1.22, "r²SCAN+rVV10": 1.33, "optB88-vdW": 1.23, "RPBE": 1.22}, {"member": "tetragonal WSi₂(112)", "note": "CNH* moves distant atoms of the slab by up to 0.55 Å, so its energy may include a change of the face itself. The top moves distant atoms of the slab by up to 0.46 Å, so its energy may include a change of the face itself.", "rev-vdW-DF2": 1.03, "r²SCAN+rVV10": 1.12, "optB88-vdW": 1.04, "RPBE": 1.01}, {"member": "β-Mo₂N(001)", "note": "CNH* had the program's warning on its electronic state: density in vacuum.", "rev-vdW-DF2": 1.33, "r²SCAN+rVV10": 1.36, "optB88-vdW": 1.33, "RPBE": 1.29}, {"member": "γ-TiAl(110)", "rev-vdW-DF2": 1.18, "r²SCAN+rVV10": 1.27, "optB88-vdW": 1.21, "RPBE": 1.34}, {"member": "δ-Ni₂Si(100)", "rev-vdW-DF2": 1.09, "r²SCAN+rVV10": 1.28, "optB88-vdW": 1.0, "RPBE": 0.95}, {"member": "ε-TaN(10-11)", "rev-vdW-DF2": 1.08, "r²SCAN+rVV10": 1.12, "optB88-vdW": 1.16, "RPBE": 1.2}, {"member": "η₂-CuAl(001)", "rev-vdW-DF2": 1.25, "r²SCAN+rVV10": 1.36, "optB88-vdW": 1.27, "RPBE": 1.33}, {"member": "θ-CuAl₂(001)", "rev-vdW-DF2": 1.18, "r²SCAN+rVV10": 1.37, "optB88-vdW": 1.2, "RPBE": 1.36}, {"member": "θ-CuAl₂(101)", "rev-vdW-DF2": 0.98, "r²SCAN+rVV10": 1.1, "optB88-vdW": 1.0, "RPBE": 1.04}], "agreement": {"margin": 0.05, "all methods but RPBE": {"on_each_member's_sign": {"agree": 60, "disagree": 0}, "on_each_pair's_order": {"agree": 1293, "disagree": 55, "too_close_to_tell": 422}}, "all methods": {"on_each_member's_sign": {"agree": 60, "disagree": 0}, "on_each_pair's_order": {"agree": 1185, "disagree": 134, "too_close_to_tell": 451}}, "r²SCAN+rVV10 against rev-vdW-DF2": {"on_each_member's_sign": {"agree": 60, "disagree": 0}, "on_each_pair's_order": {"agree": 1355, "disagree": 21, "too_close_to_tell": 394}, "mean_difference": 0.0585, "mean_absolute_difference_as_percent_of_the_mean_size": 6.4, "mean_absolute_difference_in_changes_between_members_as_percent_of_their_mean_size": 32.0}, "optB88-vdW against rev-vdW-DF2": {"on_each_member's_sign": {"agree": 60, "disagree": 0}, "on_each_pair's_order": {"agree": 1448, "disagree": 0, "too_close_to_tell": 322}, "mean_difference": 0.0232, "mean_absolute_difference_as_percent_of_the_mean_size": 2.9, "mean_absolute_difference_in_changes_between_members_as_percent_of_their_mean_size": 16.4}, "RPBE against rev-vdW-DF2": {"on_each_member's_sign": {"agree": 60, "disagree": 0}, "on_each_pair's_order": {"agree": 1338, "disagree": 52, "too_close_to_tell": 380}, "mean_difference": 0.0707, "mean_absolute_difference_as_percent_of_the_mean_size": 7.9, "mean_absolute_difference_in_changes_between_members_as_percent_of_their_mean_size": 44.0}}}]}